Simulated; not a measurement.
{"formula": "C17H15N3O4S", "space_group": "P-1", "property": "point defect", "of": {"defect": "F on O's site", "site": ["O", "2i", 0.4779, 0.5575, 0.7422]}, "method": {"name": "r²SCAN+rVV10 supercell at one k-point, searched from several starting structures in PBEsol, relaxed in VASP, given its energies by single points in our DFT code, corrected for its size, and set against HSE06's band edges", "program": "VASP 6.6.1 for the supercells' structures, with our DFT code for their energies, our DFT code for the band edges and the permittivity, and pydefect 0.10.1 for the correction", "known_error": "Twenty donors' levels were 0.15 eV from measured ones on average, but the seven deeper than 0.1 eV were 0.4 off and the worst 1.4; formation energies were 0.5 eV off for Schottky and Frenkel pairs, nearly all in halides, and a like calculation of neutral oxygen vacancies was 0.8 eV off. All those tests but the oxygen vacancies' had VASP's energies for the supercells, and not our DFT code's. The cells weren't relaxed again in our DFT code, which would usually change the energies only slightly. A capture's relaxation and emission peak are more sensitive to that."}, "notes": ["Charges from +1 to −1 were calculated, in a supercell of 160 atoms whose images lie 9.9 Å apart. There, at one mean-value k-point, away from Γ, VASP relaxed twelve defect structures with PBEsol, and then, with r²SCAN+rVV10, the best at each charge that the defect held. A relaxation stops, often at its first step in the second functional, once it is predicted to gain under 4 meV more in the first or 8 meV in the second, and that gain is counted. One that runs out of steps may have up to 50 meV left. The size correction (after Kumagai and Oba) uses a static permittivity of 2.9 to 4.4 by axis. Of three sites it is on the one that is lowest at a charge of +1, by 0.06 and 0.38 eV in PBEsol. Its other charges were started only there, and on another site its levels may differ. Of the four sites that O has, only three were calculated.", "The remaining notes are on the crystal's structure and ground state.", "In a crystal of molecules, the gap in r²SCAN+rVV10 was typically 35 to 45% narrower than by G₀W₀ in our tests."], "caution": "Some of these results are doubtful; see the notes after them.", "values": {"host_band_gap_eV": 2.93, "stable_charges": [1, 0, -1], "transition_levels": [{"charges": "+1/0", "above_valence_band_eV": 0.5, "below_conduction_band_eV": 2.43}, {"charges": "0/-1", "above_valence_band_eV": 2.51, "below_conduction_band_eV": 0.42}], "formation_energy_with_fermi_level_at_valence_band_top_eV": {"+1": 1.0, "0": 1.5, "-1": 4.01}, "formation_energy_with_fermi_level_in_mid_gap_eV": 1.5, "growth_for_these_energies": {"chemical_potentials_from_elements_at_0_K_eV": {"F": -3.71, "O": -2.43}, "in_equilibrium_with": ["the phases into which the crystal would decompose, in its place", "elemental C", "solid H₂O from the Materials Project", "solid (NH₄)₂S₅ from the Materials Project", "solid (NH₄)₂S from OQMD", "solid (NH₄)₂CO₃·H₂O from OQMD", "solid NH₄F from the Materials Project"]}, "unpaired_electrons": {"+1": 0, "0": 1, "-1": 0}, "capture_of_a_carrier": {"charge_before": 1, "captures": "electron", "zero_phonon_line_eV": 2.43, "relaxation_energy_eV": 0.34, "mean_phonon_energy_meV": 106, "huang_rhys_factor": null, "classical_barrier_to_nonradiative_capture_eV": null, "emission_peak_if_radiative_eV": 2.09, "emission_width_at_300_K_eV": 0.46}}, "structure": {"cell": {"a": 7.159, "b": 9.186, "c": 12.96, "alpha": 67.66, "beta": 85.75, "gamma": 73.79}, "sites": [["C", "2i", 0.0143, 0.2734, 0.2995], ["C", "2i", 0.0929, 0.1124, 0.3527], ["C", "2i", 0.0783, 0.6198, 0.643], ["C", "2i", 0.185, 0, 0.2951], ["C", "2i", 0.2084, 0.3857, 0.6145], ["C", "2i", 0.2077, 0.7996, 0.9095], ["C", "2i", 0.2216, 0.5253, 0.5205], ["C", "2i", 0.2678, 0.3507, 0.9862], ["C", "2i", 0.2791, 0.2278, 0.6157], ["C", "2i", 0.2791, 0.288, 0.9029], ["C", "2i", 0.3124, 0.5082, 0.4256], ["C", "2i", 0.3692, 0.2118, 0.521], ["C", "2i", 0.3862, 0.3494, 0.4293], ["C", "2i", 0.3794, 0.8345, 0.058], ["C", "2i", 0.3865, 0.7719, 0.9745], ["C", "2i", 0.4346, 0.3198, 0.0474], ["C", "2i", 0.4548, 0.1936, 0.8809], ["H", "2i", 0.0911, 0.0599, 0.4432], ["H", "2i", 0.0224, 0.3278, 0.2099], ["H", "2i", 0.1035, 0.9101, 0.3084], ["H", "2i", 0.0794, 0.872, 0.9357], ["H", "2i", 0.1303, 0.4222, 1.0033], ["H", "2i", 0.1931, 0.0658, 0.2056], ["H", "2i", 0.2243, 0.8611, 0.8202], ["H", "2i", 0.185, 0.682, 0.9205], ["H", "2i", 0.2649, 0.121, 0.686], ["H", "2i", 0.3314, 0.9297, 0.3307], ["H", "2i", 0.2413, 0.9056, 0.0756], ["H", "2i", 0.3274, 0.6122, 0.3528], ["H", "2i", 0.4274, 0.0916, 0.5186], ["H", "2i", 0.427, 0.3693, 0.1118], ["H", "2i", 0.4622, 0.1426, 0.8173], ["O", "2i", 0.0534, 0.183, 0.8153], ["O", "2i", 0.0922, 0.57, 0.1395], ["O", "2i", 0.4582, 0.8161, 0.6654], ["O", "2i", 0.4779, 0.5575, 0.7422], ["N", "2i", 0.1145, 0.4475, 0.6928], ["N", "2i", 0.1403, 0.6659, 0.541], ["N", "2i", 0.49, 0.3236, 0.3341], ["S", "2i", 0.0689, 0.3296, 0.8248]], "relaxed_in": "r²SCAN+rVV10", "starting_structure": "a measured one from the Crystallography Open Database"}, "ground_state": {"method": "r²SCAN+rVV10", "program": "our DFT code", "energy_above_hull_meV_per_atom": 319, "magnetic_order": "none"}, "notes_on_the_results": {"notes": ["Aligned by the mean electrostatic potential, HSE06's valence-band top lies 0.32 eV below r²SCAN+rVV10's, and its conduction-band bottom 0.43 eV above r²SCAN+rVV10's, whose gap is 2.18 eV with the supercell's settings. Unless it is said below, a deep level stays put while those edges move, so its depth changes by that edge's shift.", "The formation energies and levels are from single points in our DFT code with r²SCAN+rVV10, at the same k-point, on the structures that VASP relaxed: the perfect cell's and the defect's at charges of +1, 0 and −1. The elements' energies are our DFT code's too, as the chemical potentials are. The structures, the spins, the orbitals that decide which states count and the relaxation that follows a capture are VASP's. So are r²SCAN's own gap and band edges above, and the energy by which the perfect crystal traps a carrier, which therefore compares only roughly with the energies here.", "At a charge of +1, it has 1 N at 1.45 Å, where O had 1 N at 1.23 Å. At a charge of 0, with one unpaired electron and 67% of the atoms' spin on one N and one O, it has 1 N at 1.53 Å, where O had 1 N at 1.23 Å. At a charge of −1, it has 1 N at 1.98 Å, where O had 1 N at 1.23 Å, and lies 0.6 Å off the site.", "By these energies the crystal can't form from H₂, N₂ and O₂ at 1000 K and 1 bar (−0.71 eV for H, −1.03 eV for N and −1.10 eV for O), so, of the growths that its competing phases allow, the one that needs the least of those gases is taken, whether or not it is the best. These energies put the crystal 319 meV per atom above its competing phases of other formulas, so it is taken as level with them, which narrows the chemical potentials' range or fixes them.", "At a charge of +1 the defect can capture an electron from the conduction-band bottom, which frees 2.43 eV. The atoms then move, and give 0.34 eV to phonons, so the emission peaks at 2.09 eV. Of that relaxation, 0.06 eV is the correction for the cell's size, mostly for the ions' polarisation beyond it. The motion and its forces are only those within the cell. By the forces that set off that motion, the phonons' mean energy is 106 meV. That makes the band 0.45 eV wide at half its height in the cold, and 0.46 eV at 300 K. The classical barrier to capture and the Huang–Rhys factor are too sensitive to the small forces that were left on the initial structure to be given. Any error in HSE06's gap passes into these energies. Stiff modes rule the phonons' mean energy, and far softer ones may rule the atoms' motion, so a Huang–Rhys factor made from that energy couldn't be trusted. The electron is taken from its band's edge, though by this method it first traps itself in this crystal, by perhaps 0.18 eV, which would lower the zero-phonon line by as much. In our tests in GaN, this method's emission peaks were 0.15 to 0.9 eV too low.", "No growth is in equilibrium with so unstable a crystal. Its own atoms' chemical potentials are on average 0.32 eV higher than those that are used, and one element's may be many times that, which would shift the formation energies, but not the levels. The supercell's shape and volume were held, and the strain around this F reaches its images, so the formation energies may be too high or too low.", "The level (0/−1) lies inside r²SCAN's own conduction band, and would leave the gap if it moved with that edge to HSE06's. Only the nearest neighbours are listed, so longer bonds may be left out. HSE06 often makes so wide a gap too narrow, by a few tenths of an eV or, in the widest, by over 2 eV, so levels may lie further from one edge or both than is given, and one just inside the true gap may be missed. The edges' error also passes into the formation energies of charged states, and of those with a shallow or localised carrier.", "The remaining notes are on the crystal's structure and ground state.", "Its volume ends 9% smaller than in the measured structure from which it began. The calculation leaves out thermal and zero-point expansion."]}, "run_times": {"this_property": ["Our DFT code, r²SCAN single point, 2 runs (80 atoms): 23 s (18 k-points) and 38 s (64 k-points) on 16 vCPUs (Intel Xeon).", "Our DFT code, r²SCAN single point with band energies, 4 runs (80 atoms): from 25 s (24 k-points, bands at 4 k-points) to 46 s (18 k-points, bands at 15 k-points) on 16 vCPUs (Intel Xeon), summing to 2.5 min.", "Our DFT code, HSE06 single point with band energies (80 atoms, 12 k-points, bands at 2 k-points): 5.9 min on 32 vCPUs (Intel Xeon).", "Our DFT code, r²SCAN DFPT Γ-point phonons, permittivity and Born charges with their ground state (80 atoms, 24 k-points, further k-points of its own for the field's response): 11 min on 16 vCPUs (Intel Xeon).", "pydefect, finite-size charge corrections, 13 runs: 2 to 4 s each on 4 vCPUs, summing to 34 s.", "Our DFT code, r²SCAN+rVV10 single point, 4 runs (160 atoms, 1 k-point): from 69 s to 2.5 min (spin-polarised) on 4 vCPUs (Intel Xeon), summing to 6.4 min.", "Our DFT code, r²SCAN+rVV10 single point with band energies (80 atoms, 24 k-points, bands at 4 k-points): 2.4 min on 4 vCPUs (Intel Xeon).", "Its runs, timed or not, include those on the perfect crystal, and any on an element, but not those behind its hull of competing phases."]}}